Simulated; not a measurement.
{"material": "amorphous Si₆₆B₂₁Ca₁₃ oxynitride with 16% N", "family": "silicate glasses and oxynitrides", "design": {"base": "Si", "second": "Ca", "second_percent": 13, "third": "B", "third_percent": 21, "fourth": null, "fourth_percent": 0, "nitrogen": 16}, "nominal_atomic_percent": {"B": 7.97, "Ca": 4.93, "N": 9.93, "O": 52.11, "Si": 25.05}, "method": "The learned potential PET-MAD-S 1.6 cooled 6 melts of about 100 atoms (starting temperature 4000 to 4500 K) at 110 to 120 K/ps, with its pressure corrected to DFT's, to 45% of their starting temperature, and then to 300 K in a few ps. r²SCAN+rVV10 then relaxed each glass's atoms and volume at 0 K. Springs kept the hot anions from pairing. So fast a quench leaves more disorder than a real glass has, and the composition may really crystallise or unmix. VASP then calculated the cells in r²SCAN+rVV10 at one k-point, without spin. A cell counts as relaxed if no force is over 0.15 eV/Å. A learned potential proposes how the ions follow a strain or a field, and directions in which it slides are pinned. That can leave one cell's modulus a fifth too high. The moduli are Voigt's averages, an upper bound. Neighbours are counted within 1.32 times the cation's usual distance to its three nearest anions, and their means are over the cations. The mean bond length averages each kind of bond's median. The formation energy is from the elements' crystals and molecules, whose runs had their own cutoff and k-meshes, with no correction. The electrons' responses are plain r²SCAN's. The spectrum is of independent electrons on a finer mesh, with the empty bands raised by HSE06's shift. Tauc's line is fitted where α is 30,000 to 200,000 per cm, and no gap is given where it ends well below the cells' lowest transitions. The index is at 633 nm, from ε∞ in a finite field, with that spectrum's dispersion.", "check_against_measurements": {"summary": "Against measurements on dense films and bulk glasses of oxides and oxynitrides, this method's mean error, and its root-mean-square error in a change, were: density 1% low and 5% (45 cases); Young's modulus 18% low and 21% (29 cases); index 1% high and 3% (34 cases); dielectric constant κ 3% low and 37% (76 cases); Tauc gap 13% low and 23% (31 cases, and 1 with no value). Over amorphous materials of all sorts, they were 1% high and 2% for 50 bond lengths, and 1% high and 13% for 53 coordination numbers. No formation energy or thermal conductivity was compared.", "properties": {"density": {"bar": "met", "least_change_taken_as_resolved": "12%"}, "Young's modulus": {"bar": "missed, with an error in a change of 21% (23% among films), against a bar of 11% and 64% for predicting no change", "least_change_taken_as_resolved": "26%"}, "refractive index": {"bar": "missed, with an error in a change of 4.1% among films, against a bar of 3.5% and 19% for predicting no change", "least_change_taken_as_resolved": "7%"}, "dielectric constant κ": {"bar": "missed, with an error in a change of 37% (45% among films), against a bar of 15% and 90% for predicting no change", "least_change_taken_as_resolved": "45%"}, "Tauc gap": {"bar": "missed, with an error in a change of 23%, against a bar of 9% and 39% for predicting no change", "least_change_taken_as_resolved": "26%"}, "mean bond length": {"bar": "missed, with an error in a change of 2.7% among films, against a bar of 2% and 22% for predicting no change", "least_change_taken_as_resolved": "4%"}, "mean coordination number": {"bar": "missed, with an error in a change of 13% (15% among films), against a bar of 10% and 69% for predicting no change", "least_change_taken_as_resolved": "17%"}}}, "caution": "Some of these results are doubtful; see the notes after them.", "density_g_per_cm3": {"mean": 2.448, "standard_error": 0.017, "cells": 6}, "youngs_modulus_gpa": {"mean": 74.691, "standard_error": 2.765, "cells": 6}, "refractive_index": {"mean": 1.599, "standard_error": 0.007, "cells": 4}, "static_dielectric_constant": {"mean": 5.581, "standard_error": 0.185, "cells": 4}, "tauc_gap_ev": {"mean": 5.932, "standard_error": 0.176, "cells": 4}, "mean_coordination": {"mean": 4.026, "standard_error": 0.035, "cells": 6}, "mean_bond_length_angstrom": {"mean": 1.76, "standard_error": 0.008, "cells": 6}, "formation_energy_ev_per_atom": {"mean": -2.599, "standard_error": 0.008, "cells": 6}, "reuss_lower_bound_on_youngs_modulus_gpa": 63.612, "neighbours": {"B": {"N": {"number": 0.833, "median_distance_angstrom": 1.438}, "O": {"number": 2.104, "median_distance_angstrom": 1.372}}, "Ca": {"N": {"number": 0.8, "median_distance_angstrom": 2.496}, "O": {"number": 5.033, "median_distance_angstrom": 2.444}}, "N": {"B": {"number": 0.667, "median_distance_angstrom": 1.438}, "Ca": {"number": 0.4, "median_distance_angstrom": 2.496}, "Si": {"number": 1.983, "median_distance_angstrom": 1.716}}, "O": {"B": {"number": 0.322, "median_distance_angstrom": 1.372}, "Ca": {"number": 0.481, "median_distance_angstrom": 2.444}, "Si": {"number": 1.551, "median_distance_angstrom": 1.629}}, "Si": {"N": {"number": 0.788, "median_distance_angstrom": 1.716}, "O": {"number": 3.225, "median_distance_angstrom": 1.629}}}, "spectrum": {"note": "Near and below the gap it includes the defect states that so fast a quench leaves.", "photon_energy_ev": [4.9, 5.4, 5.9, 6.4, 6.9, 7.4, 7.9, 8.4, 8.9], "epsilon_2": [0.001, 0.011, 0.032, 0.08, 0.171, 0.411, 0.627, 0.955, 1.282]}, "notes_on_the_results": {"known_limit": "Over the 6 cells of amorphous Si₆₆B₂₁Ca₁₃ oxynitride with 16% N, 3 of the 48 B atoms have only two neighbours. The learned potential's fast quench often leaves such atoms, so boron's coordination here, and the properties that depend on it, needn't be a real glass's.", "remarks": ["HSE06's highest filled and lowest empty levels at Γ, which may be a defect's, lie 5.31, 5.58, 4.06, 5.31 eV apart in the cells. It puts the six levels on each side of the gap 1.05 eV further apart, on average, than r²SCAN does.", "Tauc's line is fitted to the cells' mean r²SCAN spectrum of independent electrons, raised by that much, where α is 30,000 to 200,000 cm⁻¹. α first reaches 10,000 cm⁻¹ at 6.15 eV and 100,000 cm⁻¹ at 7.60 eV.", "The cells' own indices are 1.588, 1.590, 1.617, 1.600, and those cells' mean density is 2.466 g/cm³."]}, "run_times": ["melt and quench on the learned potential PET-MAD-S 1.6 (with VASP's single points, to correct its pressure), 6 runs (100 to 103 atoms): 2,940 to 3,898 s each on 4 vCPUs (Intel Xeon).", "r²SCAN+rVV10 relaxation in VASP, 6 runs (100 to 103 atoms): 255 to 893 s each on 16 vCPUs (AMD EPYC, Intel Xeon).", "r²SCAN response to a field in VASP, 4 runs (100 atoms): 844 to 1,284 s each on 16 vCPUs (AMD EPYC, Intel Xeon).", "r²SCAN response to a field in VASP (again, by damped steps, as the Born charges had missed their sum rule), 2 runs (100 atoms): 1,314 to 1,530 s each on 16 vCPUs (Intel Xeon).", "r²SCAN+rVV10 force constants in VASP, 4 runs (100 atoms): 373 to 809 s each on 16 vCPUs (AMD EPYC, Intel Xeon).", "r²SCAN+rVV10 elastic constants in VASP, 6 runs (100 to 103 atoms): 841 to 1,609 s each on 16 vCPUs (AMD EPYC).", "HSE06 levels in VASP, 4 runs (100 atoms): 139 to 174 s each on 16 vCPUs (AMD EPYC).", "r²SCAN optical spectrum in VASP, 4 runs (100 atoms): 394 to 576 s each on 16 vCPUs (AMD EPYC, Intel Xeon)."]}